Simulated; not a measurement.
{"formula": "K2HgS2", "space_group": "Pbcm", "property": "orbital make-up of the electronic states", "method": {"name": "r²SCAN+rVV10, with Löwdin's projections of the states", "program": "our DFT code", "known_error": "In our tests on 61 crystals, our DFT code and VASP agreed within 0.05 eV on a centre and 1 point on a share nine times in ten, but another choice of orbitals often changes a share by 10 to 60% of itself, and typically moves a centre by 0.1 eV, or by 0.3 for an early metal's d and 0.7 for a metal's p."}, "notes": ["Our DFT code projects the states on free atoms' orbitals, made orthogonal by Löwdin's method, and our own script averages over energy, so counts and shares are approximate.", "A shell's centre is the mean energy of the middle 80% of its filled states, over all its element's atoms, and its marks are the means around their 10% and 90% points. Its count includes its share of the bonds, so a formally empty shell has one too.", "Energies are from the valence-band top, and states are counted down to −17 eV. A shell may have gaps between its marks, so its centre is a mean and needn't be a level. Weight in a distant band can pull a mark far out, and the centre too.", "The shares of the highest filled and the lowest empty state are means over any states that are degenerate with them. Those within 0.3 eV can differ, since a flatter band nearby can outweigh that state.", "These states are calculated without spin–orbit coupling, which would split Hg 5d.", "The remaining notes are on the crystal's structure and ground state.", "The gap in r²SCAN+rVV10 is typically 20 to 30% too narrow, by our tests."], "caution": "Some of these results are doubtful; see the notes after them.", "structure": {"cell": {"a": 10.752, "b": 8.008, "c": 6.903}, "sites": [["K", "4c", 0.1062, 0.25, 0], ["K", "4d", 0.3869, 0.0466, 0.25], ["Hg", "4d", 0.2134, 0.6626, 0.25], ["S", "4d", 0.1065, 0.9153, 0.25], ["S", "4d", 0.3364, 0.4237, 0.25]], "relaxed_in": "r²SCAN+rVV10", "starting_structure": "a calculated one from the Materials Project"}, "values": {"filled_shells": {"K 3p": {"electrons_per_atom": 6.0, "centre_eV": -13.02, "lower_mark_eV": -13.3, "upper_mark_eV": -12.6}, "Hg 5d": {"electrons_per_atom": 9.9, "centre_eV": -6.4, "lower_mark_eV": -6.8, "upper_mark_eV": -5.9}, "S 3p": {"electrons_per_atom": 5.2, "centre_eV": -1.15, "lower_mark_eV": -3.5, "upper_mark_eV": -0.3}}, "shares_within_0.3_eV_of_the_valence_band_top_percent": {"S 3p": 94, "Hg 5d": 3, "the rest": 3}, "shares_within_0.3_eV_of_the_conduction_band_bottom_percent": {"S 3p": 27, "Hg 5d": 4, "the rest": 69}, "shares_of_the_highest_filled_state_percent": {"S 3p": 97, "Hg 5d": 2, "the rest": 1}, "shares_of_the_lowest_empty_state_percent": {"S 3p": 26, "Hg 5d": 6, "the rest": 68}}, "ground_state": {"method": "r²SCAN+rVV10", "program": "our DFT code", "energy_above_hull_meV_per_atom": 0, "magnetic_order": "none"}, "notes_on_the_results": {"notes": ["The highest energy at which K 3p holds most of the states is −12.58 eV, and the next band begins 0.40 eV above that.", "The rest of the states lies in shells that aren't named, such as most elements' outer s, or in no orbital, as between the atoms. At the conduction-band bottom it is so large that the named shells are a poor description. Most metals' empty p shells aren't projected on, so their neighbours' counts and shares take in part of that weight."]}, "run_times": {"this_property": ["Our DFT code, r²SCAN+rVV10 single point with density of states (20 atoms, 36 k-points, 336-point k-mesh for the density of states): 46 s on 16 vCPUs (AMD EPYC)."]}}